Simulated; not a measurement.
{"formula": "TlCeP2S7", "space_group": "P2_1/c", "property": "relaxed structure and formation energy", "method": {"name": "r²SCAN+rVV10", "program": "our DFT code", "known_error": "On compounds with a large volume per atom in our tests, it missed measured formation enthalpies by 0.06 eV per atom and volumes by 1.7% on average."}, "notes": ["A learned potential took the relaxation's first steps, and DFT finished it. No distortion of lower symmetry was looked for, except any that an order of spins or orbitals brings, so the crystal may be unstable against one.", "The values with spin–orbit coupling rest on a further run, with no atom moved and the spins started along c. All the others leave it out. In our tests on six compounds, our DFT code and VASP differed by 0.01 eV per atom on average in the coupling's effect on the formation energy.", "The hull is built from a list of measured and predicted phases of these elements, in the same method. Most of those were relaxed by a learned potential and then loosely by DFT, which in a few left the potential's cell as it was.", "Without spin–orbit coupling, which lowers free atoms of Tl, Pb, Bi and Po, the cohesive energy is too high.", "A label such as P1 counts that element's sites, in the structure's order.", "Our list of phases has no other structure of this formula, so none was compared.", "r²SCAN leaves the 4f electron of trivalent Ce at the Fermi level, which can make an insulator a metal. A partly filled 4f shell has several states in r²SCAN, and a calculation can end in one that is up to 0.1 eV per atom above the lowest.", "r²SCAN+rVV10 can choose the wrong magnetic order, or give one to a crystal that really has none.", "The moment on Ce is the spin alone, without the orbital moment, which opposes the spin and is usually larger."], "caution": "Some of these results are doubtful; see the notes after them.", "values": {"formation_energy_eV_per_atom": -0.897, "energy_above_hull_meV_per_atom": 0, "cohesive_energy_eV_per_atom": 4.11, "band_gap_eV": 0.97, "gap_is_direct": true, "least_direct_gap_eV": 0.97, "density_g_per_cm3": 3.9, "volume_Å3_per_atom": 24.39, "magnetic_order": "ferromagnetic", "kind_of_order_is_decided_in_this_method": false, "net_moment_μB_per_formula_unit": 1.0, "formation_energy_with_spin_orbit_eV_per_atom": -0.88, "band_gap_with_spin_orbit_eV": 0.92, "dimensions_of_bonding": 3, "is_polar": false, "nearest_neighbours_Å": {"P–S": 2.0, "Ce–S": 2.91, "Tl–S": 3.21}, "neighbours": {"Tl": "8 S at 3.21 to 3.43 Å [1 more S at 3.92 Å]", "Ce": "8 S at 2.91 to 3.08 Å", "P1 and P2": "4 S at 2.00 to 2.13 Å", "S1, S3 and S5": "1 P at 2.02 to 2.03 Å, 1 Ce at 2.91 to 2.95 Å and 2 Tl at 3.21 to 3.43 Å", "S2": "1 P at 2.00 Å, 1 Ce at 2.97 Å and 1 Tl at 3.34 Å", "S4": "2 P at 2.13 Å (110° apart) and 1 Tl at 3.41 Å", "S6 and S7": "1 P at 2.03 Å and 2 Ce at 2.92 to 3.08 Å"}, "lowest_mixture_of_other_formulas": [{"formula": "CePS4", "space_group": "I4_1/acd", "share_of_atoms": 0.545, "formation_energy_eV_per_atom": -1.267, "structure_is_from": "the Materials Project"}, {"formula": "Tl2P2S6", "space_group": "Immm", "share_of_atoms": 0.455, "formation_energy_eV_per_atom": -0.418, "structure_is_from": "the Materials Project"}], "energy_above_that_mixture_meV_per_atom": -16}, "structure": {"cell": {"a": 9.665, "b": 12.256, "c": 9.06, "beta": 90.39}, "sites": [["Tl", "4e", 0.104, 0.19, 0.1265], ["Ce", "4e", 0.3552, 0.6433, 0.6097], ["P", "4e", 0.2212, 0.5983, 0.9777], ["P", "4e", 0.3106, 0.0384, 0.8008], ["S", "4e", 0.1213, 0.7041, 0.1104], ["S", "4e", 0.1255, 0.5541, 0.79], ["S", "4e", 0.1585, 0.5223, 0.4284], ["S", "4e", 0.2457, 0.0577, 0.5778], ["S", "4e", 0.3491, 0.1961, 0.8543], ["S", "4e", 0.4101, 0.6626, 0.932], ["S", "4e", 0.4787, 0.5603, 0.3178]], "relaxed_in": "r²SCAN+rVV10", "before_relaxation": {"source": "a calculated one from the Materials Project", "space_group": "P2_1/c", "cell": {"a": 9.842, "b": 12.501, "c": 9.13, "beta": 90.38}, "sites": [["Tl", "4e", 0.1027, 0.19, 0.1287], ["Ce", "4e", 0.356, 0.6427, 0.6093], ["P", "4e", 0.2236, 0.5984, 0.9784], ["P", "4e", 0.3107, 0.0382, 0.8019], ["S", "4e", 0.1264, 0.7044, 0.11], ["S", "4e", 0.1299, 0.5554, 0.7905], ["S", "4e", 0.1606, 0.5217, 0.4302], ["S", "4e", 0.2462, 0.0558, 0.579], ["S", "4e", 0.3506, 0.1932, 0.8543], ["S", "4e", 0.4097, 0.6627, 0.9322], ["S", "4e", 0.4763, 0.5589, 0.3198]]}}, "notes_on_the_results": {"notes": ["Through its 8 S, Tl shares edges with 3 Tl, 2 Ce and 2 P, and corners with 3 Ce and 5 P. Through its 8 S, Ce shares edges with 2 Tl, 1 Ce and 4 P, and corners with 3 Tl and 2 Ce. Through its 4 S, P1 shares edges with 2 Ce, and corners with 4 Tl and 1 P (P–S–P 110°). Through its 4 S, P2 shares edges with 2 Tl and 2 Ce, and corners with 1 Tl and 1 P (P–S–P 110°).", "The formation energy is relative to hcp Tl, fcc Ce, black P (measured enthalpies usually start from red P or else from white P, which lies higher) and orthorhombic S₈.", "The relaxed crystal is itself among the listed phases, one from the Materials Project, and the Materials Project or the COD lists a sample in its space group.", "The magnetic order is undecided, since the lowest states are too close to rank with confidence.", "The band gap is direct, at a point near k = (0.38, 0.04, 0.47). Both edges of the gap belong to the majority spin. The valence bands are as high at the zone-boundary point k = (0, 0, 0.5), to within 0.01 eV. Here k is in the reciprocal axes of the conventional cell.", "Beside the open 4f shell of trivalent Ce, the gap in r²SCAN+rVV10 usually opens at the 4f levels, and one of this size was typically a third of HSE06's in our tests."]}, "run_times": {"relaxation_and_ground_state": ["The learned potential PET-MAD, first guess at the structure, which DFT may not use (44 atoms): 17 s on 4 vCPUs (AMD EPYC).", "Our DFT code, r²SCAN+rVV10 single point, 17 runs: from 56 s (44 atoms, 24 k-points, light settings) to 24 min (44 atoms, 32 k-points, spin-polarised) on 16 vCPUs (AMD EPYC), summing to 1.9 h.", "Our DFT code, r²SCAN+rVV10 single point, 2 runs (88 atoms, spin-polarised): 11 min (12 k-points, light settings) and 73 min (16 k-points) on 32 vCPUs.", "Our DFT code, r²SCAN+rVV10 relaxation, with its SCF unconverged, 5 runs (spin-polarised): from 7.8 min (44 atoms, 24 k-points) to 25 min (88 atoms, 16 k-points) on 16 vCPUs (AMD EPYC), summing to 71 min.", "Our DFT code, r²SCAN+rVV10 relaxation, 5 runs (spin-polarised): from 11 min (44 atoms, 32 k-points, 2 steps) to 1.7 h (88 atoms, 12 k-points, 2 steps) on 32 vCPUs (AMD EPYC), summing to 4.0 h.", "Our DFT code, r²SCAN+rVV10 single point with band energies, 3 runs (44 atoms, spin-polarised): from 11 min (12 k-points, bands at 22 k-points) to 32 min (32 k-points, bands at 65 k-points) on 16 vCPUs (AMD EPYC), summing to 69 min.", "Our DFT code, r²SCAN+rVV10+SOC single point with band energies, with its SCF unconverged (44 atoms, 12 k-points, bands at 22 k-points): 91 min on 16 vCPUs (AMD EPYC).", "Our DFT code, r²SCAN+rVV10+SOC single point with band energies (44 atoms, 12 k-points, bands at 22 k-points): 53 min on 32 vCPUs (Intel Xeon).", "Together these used 293 vCPU-hours."]}}